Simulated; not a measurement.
{"formula": "AgMnBr4", "space_group": "C2/m", "property": "band gap", "method": {"name": "HSE06, without phonons or spin–orbit coupling", "program": "dft", "known_error": "In our tests HSE06 and r²SCAN disagreed on which magnets are half-metals, as on Co₂MnSi and Co₂FeSi, and we have no test of one spin's gap against measurement."}, "notes": ["HSE06 exaggerates a metal's splitting of the spins, and can make a half-metal of one that really has no such gap, or no moments.", "The calculation keeps the crystal's symmetry, so it could miss a gap that needs orbitals or charges to order, or atoms to pair.", "The remaining notes are on the crystal's structure and ground state.", "r²SCAN+U+rVV10 can choose the wrong magnetic order, or give one to a crystal that really has none."], "caution": "The crystal's structure or ground state is in some doubt; see the notes after the results.", "values": {"band_gap_eV": 0.0, "gap_of_one_spin_eV": 4.48, "sizes_of_the_largest_moments_within_atomic_spheres_μB": {"Mn": 4.49, "Ag": 0.28, "Br": 0.21}}, "structure": {"cell": {"a": 13.664, "b": 3.774, "c": 7.039, "beta": 117.27}, "sites": [["Ag", "2a", 0, 0, 0], ["Mn", "2d", 0, 0.5, 0.5], ["Br", "4i", 0.1294, 0, 0.4842], ["Br", "4i", 0.3789, 0, 0.0548]], "relaxed_in": "r²SCAN+U+rVV10 (U = 1.7 eV on Mn)", "starting_structure": "a calculated one, made by putting other elements into a structure from the Materials Project or the Crystallography Open Database and relaxing it with the learned potential PET-OMat"}, "ground_state": {"method": "r²SCAN+U+rVV10", "program": "dft", "energy_above_hull_meV_per_atom": 25, "band_gap_eV": 0.0, "magnetic_order": "ferrimagnetic"}, "notes_on_the_results": {"notes": ["It is a half-metal in HSE06: the minority spin has a gap of 4.48 eV, with the Fermi level about 0.5 eV above the gap's lower edge.", "In r²SCAN+U+rVV10 it isn't a half-metal.", "The remaining notes are on the crystal's structure and ground state.", "The crystal's relaxation began in space group P2_1/c with 12 atoms in the primitive cell, and ended within 0.03 Å of the higher symmetry of space group C2/m.", "The crystal comes out as a metal with its U, which suits insulators: a U favours moments, and an order of charges or orbitals that would open a gap can be missed."]}, "run_times": {"this_property": ["HSE06 single point with band energies, 2 runs (6 atoms, 108 k-points, bands at 11 k-points, spin-polarised): 22 to 56 s each on 16 vCPUs.", "PBEsol+U single point, 2 runs (6 atoms, 16 k-points, spin-polarised): 6 s each on 4 vCPUs (Intel Xeon).", "PBEsol+U search for the lowest filling of the orbitals (6 atoms, 16 k-points, spin-polarised, light settings): 5 s on 4 vCPUs (Intel Xeon).", "Together these used 22 vCPU-minutes."]}}